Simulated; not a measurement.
{"property": "binding of a point defect to a dislocation", "host": "GaP", "host_structure": "zinc-blende", "dislocation": "Lomer edge dislocation", "burgers_vector": "1/2⟨110⟩, 3.86 Å long", "line": "⟨110⟩", "glide_plane": "{001}", "core": "P core", "form": "5/7 ring (rings as seen along the line)", "defect": "S in place of P", "series": ["Substitutes for P, and its vacancy, at the Lomer edge dislocation (P core) in GaP, by defect", "S in place of P at the dislocations of GaP, by dislocation"], "definition": "The defect's energy in the perfect crystal less that at its best place found at the core, each over the same cell without it, so that a positive value means attraction. The defect is defined by the atoms added and removed, and may take any shape. The main value has the Fermi level at the middle of each method's own gap, and on each side the charge that HSE06 makes stable there, among those found. The cores' own bands keep their filling.", "cell": "A periodic cell of 560 atoms, 15.4 Å long along the line, has two straight dislocations of opposite sign. Each lies 19 Å from the nearest other, and the cell was strained to cancel its mean stress, except along the line. The two cores are chemically unlike, and can carry opposite charges, which shifts each one's electrostatic potential. One dislocation takes the defect.", "method": "Plane-wave PAW DFT in our DFT code, at 0 K, with no vibrations or spin–orbit coupling. Every run has a cutoff of 330 eV (the middle of its fade, and below the program's default for many elements) and Gaussian smearing of 0.01 eV. r²SCAN relaxed the structures, at its own lattice. The values in HSE06 and a dielectric-dependent r²SCAN hybrid (10.7% exact exchange, which is 1/ε∞ in r²SCAN) are single points on those. Each supercell's energy follows our DFT code's search for lower electronic states, magnetic ones included. The reference is a perfect supercell of 576 atoms with the same length along the line. Forces are under 0.02 eV/Å, at the k-point (¼, ¼, ¼). Charged cells have Kumagai and Oba's correction, with r²SCAN's static permittivity (a mean of 11.4), and the two cells are aligned by the potential at the atoms farthest from the cores. A charge counts only where our own test finds its carriers bound to the defect, and not spread through the cell or along a core. A carrier that only a hybrid's own relaxation would trap is missed.", "search": "At the core the learned potential PET-MAD made 57 relaxations, from unlike sites and from random leaps. At each charge of the main search another learned potential relaxed 37 starts. DFT relaxed 22 structures: the lowest of those and some sites picked for their strain or bonding, and at other charges its own lowest and some with a bond opened. The perfect crystal was searched likewise, with 4 in DFT.", "known_errors": "This kind of calculation missed its small check against measurements. In Si, r²SCAN binds neutral O 44% and neutral B 90% more strongly than measured, and neutral Au 53% more weakly, though measurements average over sites. A weaker check of sites, mostly against images of nitride alloys, passed with 9 of 10: in eight cases in GaN, AlN and diamond (four from one experiment) r²SCAN puts the solute on the observed side of the core, as its size alone would, and in GaN it picks the dislocation that gathers more Al, but not the one that gathers more Mg. Binding energies in other hosts, and the charge levels, are unchecked. In 15 repeats, a cell with 1.8 times the atoms changed r²SCAN's binding by 0.025 eV (3%) on average, and by up to 0.08 eV (20%) for a charged dopant in GaAs. In 5, a longer line changed it by 0.016 eV (1%) on average. In 29 random cases, two searches from different seeds, one twice as wide and neither with exchanges of atoms, gave main values within 0.05 eV in 25. For a vacancy and an interstitial in SiC they differed by 0.6 and 0.7 eV (19 and 66%). In 6 cases the energy at some charge differed by over 0.1 eV, so the other charges and the levels are less sure. On 67 bindings in 14 semiconductors, r²SCAN in VASP differed by 0.024 eV (2%) on average, and at most by 0.18 eV (43%), for Cu in InP. That leaves out five in which VASP ended in another spin state, and those in which it gave no value. In 58 tests of r²SCAN, PBEsol and RPBE on small cells, these settings gave forces within 0.5% of those at 600 eV with the default cores.", "doubts": ["A charged defect's binding here includes the electrostatic potential of a charged line, which depends on the distance to the other core, and in a real crystal on its screening.", "Some of these results are doubtful; see the notes after them."], "charge": {"at_the_core": 1, "in_the_perfect_crystal": 1}, "binding_energy_eV": {"r²SCAN": 0.1, "HSE06": 0.1, "dielectric-dependent r²SCAN hybrid": 0.09}, "by_charge": {"+1": {"r²SCAN at the core": "4 Ga at 2.31–2.38 Å, 0.0 μB", "r²SCAN in the perfect crystal": "4 Ga at 2.45 Å, 0.0 μB", "binding_eV": {"r²SCAN": 0.1, "HSE06": 0.1}}, "0": {"r²SCAN at the core": "3 Ga at 2.32–2.36 Å, 1.0 μB", "r²SCAN in the perfect crystal": "leaves electrons in a band"}, "−1": {"r²SCAN at the core": "3 Ga at 2.27–2.30 Å, 0.0 μB", "r²SCAN in the perfect crystal": "leaves electrons in a band"}, "−2": {"r²SCAN at the core": "3 Ga at 2.28–2.29 Å, 1.0 μB, but not stable while the clean core is neutral, so the core itself may hold these carriers", "r²SCAN in the perfect crystal": "not calculated"}, "−3": {"r²SCAN at the core": "3 Ga at 2.29–2.30 Å, 0.0 μB, but not stable while the clean core is neutral, so the core itself may hold these carriers", "r²SCAN in the perfect crystal": "not calculated"}}, "charge_levels": {"about": "Transitions between the charges that count, in eV above the perfect crystal's valence edge, so with no shallow, hydrogen-like ones. HSE06 has only the charges that r²SCAN makes stable in or near its gap, at the core or in the crystal. The core's are given only within the window in which the clean core stays neutral, as judged by the clean array's bands and by opening a bond to trap two carriers.", "r²SCAN": {"crystal's_gap": 1.85, "in_the_perfect_crystal": "none found", "window": [0.34, 1.14], "at_the_core": {"+1/−1": 1.03}, "binding_eV_with_the_Fermi_level_at_the_window's_ends": [0.1, 0.33]}, "HSE06": {"crystal's_gap": 2.23, "in_the_perfect_crystal": "none found", "window": [0.37, 1.59], "at_the_core": {"+1/−1": 1.33}, "binding_eV_with_the_Fermi_level_at_the_window's_ends": [0.1, 0.62]}}, "structures_in_r²SCAN": {"about": "Of the main states. Atoms are given in Å from the guest, with z along the line, and at the core y normal to {001}. The crystal's nearest neighbours are 2.36 Å apart. A Löwdin charge depends on its basis, and suits only a comparison of the two places.", "clean_core": {"period_ang": 3.86, "in_7.71_ang_of_line": {"rings_of_3_4_5_or_7_atoms": {"5": 4, "7": 4}, "atoms_without_their_four_usual_neighbours": {"P bonded to 3 Ga and 1 P": 4}}, "shortest_and_longest_bonds_ang": {"Ga–P": [2.26, 2.55], "P–P": [2.24, 2.24]}, "least_and_greatest_bond_angle_deg": [94, 128]}, "at_the_core": {"ang_from_the_core's_middle": 3.8, "side": "the extra half-plane's (compressed)", "clean_site's_Voronoi_volume_percent_over_the_crystal's": -10.9, "clean_site's_neighbours": {"Ga": 4}, "electron's_potential_energy_at_the_clean_site_over_the_far_atoms'_eV": 0.13, "nearest_atoms": "4 Ga at 2.31–2.38 Å", "ang_off_its_site": 0.0, "host_atoms_that_moved_over_0.3_bonds": 0, "Lowdin_charge_e": -0.05, "moment_added_to_the_cell_muB": 0.0, "charge_correction_eV": 0.07, "atoms": ["S 0.00 0.00 0.00", "Ga 1.68 -1.59 0.00", "Ga -1.68 -1.59 0.00", "Ga 0.00 1.30 -2.00", "Ga 0.00 1.30 2.00", "P -3.58 -0.34 0.00", "P 3.58 -0.34 0.00", "P -1.12 -2.82 -1.93", "P -1.12 -2.82 1.93", "P 1.12 -2.82 -1.93", "P 1.12 -2.82 1.93", "P -1.94 2.45 -1.91", "P -1.94 2.45 1.91", "P 1.95 2.45 1.91", "P 1.95 2.45 -1.91", "P 0.00 -0.02 -3.86", "P 0.00 -0.02 3.86", "Ga -1.94 3.75 0.00", "Ga 1.94 3.75 0.00"]}, "in_the_perfect_crystal": {"nearest_atoms": "4 Ga at 2.45 Å", "ang_off_its_site": 0.0, "host_atoms_that_moved_over_0.3_bonds": 0, "Lowdin_charge_e": -0.1, "moment_added_to_the_cell_muB": 0.0, "charge_correction_eV": 0.07, "atoms": ["S 0.00 0.00 0.00", "Ga 2.31 0.82 0.00", "Ga -1.16 0.82 2.00", "Ga -1.16 0.82 -2.00", "Ga 0.00 -2.45 0.00", "P -1.11 3.16 -1.92", "P -3.35 -0.01 -1.92", "P -1.11 3.16 1.92", "P -3.35 -0.01 1.92", "P 3.33 -0.01 1.94", "P 2.22 3.16 0.00", "P 1.12 -3.14 1.94", "P 3.33 -0.01 -1.94", "P -2.24 -3.14 0.00", "P 1.12 -3.14 -1.94", "P 0.01 -0.01 -3.86", "P 0.01 -0.01 3.86"]}}, "notes_on_the_results": {"doubts": ["So whatever happens over about 5 Å from a core may owe more to the cell than to a lone dislocation."]}, "run_times": ["r²SCAN relaxation of the host alone in the dipole's cell, with a search for lower electronic states, in our DFT code (560 atoms): 37 s on one H200.", "a search of a defect's sites and shapes, with the learned potential PET-MAD, 2 runs (560 to 576 atoms): 235 to 285 s each on 16 vCPUs (AMD EPYC).", "r²SCAN relaxation of the defect in the dipole's cell, with a search for lower electronic states, in our DFT code, 22 runs (560 atoms): 40 to 165 s each on one H100.", "relaxations with a learned potential, and not DFT, 8 runs (560 to 576 atoms): 4 to 8 s each on one shared H100.", "HSE06 single point of the defect in the dipole's cell, with a search for lower electronic states, in our DFT code, 5 runs (560 atoms): 83 to 207 s each on one H100.", "HSE06 single point of the host alone in the dipole's cell, with a search for lower electronic states, in our DFT code (560 atoms): 84 s on one H200.", "r²SCAN relaxation of carriers that the clean core traps, in the dipole's cell, with a search for lower electronic states, in our DFT code, 2 runs (560 atoms): 68 to 69 s each on one H200.", "dielectric-dependent r²SCAN hybrid single point of the defect in the dipole's cell, with a search for lower electronic states, in our DFT code (560 atoms): 111 s on one H100.", "dielectric-dependent r²SCAN hybrid single point of the host alone in the dipole's cell, with a search for lower electronic states, in our DFT code (560 atoms): 104 s on one H200.", "r²SCAN relaxation of the host alone in the perfect supercell, with a search for lower electronic states, in our DFT code (576 atoms): 35 s on one H200.", "r²SCAN relaxation of the defect in the perfect supercell, with a search for lower electronic states, in our DFT code, 4 runs (576 atoms): 41 to 112 s each on one H100.", "HSE06 single point of the defect in the perfect supercell, with a search for lower electronic states, in our DFT code (576 atoms): 90 s on one H100.", "HSE06 single point of the host alone in the perfect supercell, with a search for lower electronic states, in our DFT code (576 atoms): 79 s on one H200.", "dielectric-dependent r²SCAN hybrid single point of the defect in the perfect supercell, with a search for lower electronic states, in our DFT code (576 atoms): 124 s on one H100.", "dielectric-dependent r²SCAN hybrid single point of the host alone in the perfect supercell, with a search for lower electronic states, in our DFT code (576 atoms): 112 s on one H200."]}